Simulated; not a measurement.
{"formula": "Sr2(NO3)(OH)3", "space_group": "P-62m", "property": "Raman spectrum", "method": {"name": "harmonic modes at Γ, from force constants, Born charges and Raman tensors by perturbation theory in r²SCAN, with Placzek's formula for a powder's areas at 532 nm and 300 K, off resonance", "program": "The DFT code, with our own scripts for the modes, their symmetries and their areas", "known_error": "In our tests on 40 insulators, half of 110 measured Raman lines were met within 1.4%, and nine in ten within 7%; the line of largest area was the one that is measured strongest in 8 of 10 crystals (whose spectra we took from memory), and no efficiency was set against a measured one."}, "notes": ["Strongest means of largest area. Widths aren't calculated, and a narrow line may stand taller.", "Only a few kinds of bond are examined in naming a mode's motion, so it may also stretch others.", "Polar modes are given at their transverse frequencies, with only the Raman area that is scattered within about 15 cm⁻¹ of those. Their longitudinal and oblique waves scatter at other frequencies, and are left out of the lines, the total and the shares.", "Stability away from Γ wasn't calculated.", "The remaining notes are on the crystal's structure and ground state.", "The gap in r²SCAN is typically 20 to 30% too narrow, by our tests."], "structure": {"cell": {"a": 6.596, "c": 3.555}, "sites": [["Sr", "2c", "1/3", "2/3", 0], ["N", "1a", 0, 0, 0], ["H", "3g", 0.3082, 0, 0.5], ["O", "3f", 0.8102, 0, 0], ["O", "3g", 0.4543, 0, 0.5]], "relaxed_in": "r²SCAN", "starting_structure": "a measured one from the Crystallography Open Database"}, "values": {"lines_allowed_by_symmetry": 14, "strongest_line_cm-1": 54, "strongest_line_percent_of_area": 72, "strongest_line_efficiency_1e-9_per_cm_per_sr": 400, "total_efficiency_1e-9_per_cm_per_sr": 560, "lines": [{"frequency_cm-1": 54, "symmetry": "E″", "area_percent_of_strongest": 100, "kinetic_energy_and_motion": "O 99%; turns NO₃ groups"}, {"frequency_cm-1": 123, "symmetry": "E′", "area_percent_of_strongest": "<1", "kinetic_energy_and_motion": "O 46%, Sr 41%"}, {"frequency_cm-1": 163, "symmetry": "E′", "area_percent_of_strongest": "<1", "kinetic_energy_and_motion": "Sr 79%, O 16%"}, {"frequency_cm-1": 235, "symmetry": "A1′", "area_percent_of_strongest": "<1", "kinetic_energy_and_motion": "O 94%; shifts OH groups"}, {"frequency_cm-1": 239, "symmetry": "E″", "area_percent_of_strongest": "<1", "kinetic_energy_and_motion": "O 97%; shifts OH groups"}, {"frequency_cm-1": 253, "symmetry": "E′", "area_percent_of_strongest": "<1", "kinetic_energy_and_motion": "O 83%; shifts OH groups"}, {"frequency_cm-1": 292, "symmetry": "E′", "area_percent_of_strongest": "<1", "kinetic_energy_and_motion": "O 88%; shifts OH groups"}, {"frequency_cm-1": 603, "symmetry": "E″", "area_percent_of_strongest": "<1", "kinetic_energy_and_motion": "H 96%; turns OH groups"}, {"frequency_cm-1": 637, "symmetry": "E′", "area_percent_of_strongest": "<1", "kinetic_energy_and_motion": "H 93%; turns OH groups"}, {"frequency_cm-1": 739, "symmetry": "E′", "area_percent_of_strongest": 3, "kinetic_energy_and_motion": "O 93%; bends NO₃ groups"}, {"frequency_cm-1": 1090, "symmetry": "A1′", "area_percent_of_strongest": 17, "kinetic_energy_and_motion": "O 100%; stretches N–O symmetrically"}, {"frequency_cm-1": 1415, "symmetry": "E′", "area_percent_of_strongest": 1, "kinetic_energy_and_motion": "N 70%, O 29%; stretches N–O antisymmetrically"}, {"frequency_cm-1": 3797, "symmetry": "E′", "area_percent_of_strongest": 5, "kinetic_energy_and_motion": "H 94%; stretches O–H"}, {"frequency_cm-1": 3801, "symmetry": "A1′", "area_percent_of_strongest": 13, "kinetic_energy_and_motion": "H 94%; stretches O–H"}], "optical_modes_by_where_symmetry_allows_them": {"Raman": "3A1′ + 3E″", "infrared": "4A2″", "Raman and infrared": "8E′", "neither Raman nor infrared": "A1″ + 3A2′"}, "mean_electronic_permittivity": 2.7}, "ground_state": {"method": "r²SCAN", "program": "dft", "energy_above_hull_meV_per_atom": 0, "magnetic_order": "none"}, "notes_on_the_results": {"notes": ["For the three strongest lines, the sites with at least 15% of the kinetic energy are: O1 (99%) in the E″ line at 54 cm⁻¹; O1 (100%) in the A1′ line at 1090 cm⁻¹; H (94%) in the A1′ line at 3801 cm⁻¹. An element's sites are numbered in the structure's order."]}, "run_times": {"this_property": ["r²SCAN DFPT Γ-point phonons, permittivity and Born charges with their ground state (12 atoms, 112 k-points, further k-points of its own for the field's response): 17 s on 16 vCPUs (AMD EPYC).", "r²SCAN DFPT Raman tensors and χ⁽²⁾ with their ground state (12 atoms, 45 k-points, further k-points of its own for the field's response): 19 s on 16 vCPUs (AMD EPYC).", "Together these used 9.6 vCPU-minutes."]}}